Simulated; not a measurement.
{"formula": "Ni3PdSi4", "space_group": "P2_1/m", "property": "phonon-limited electrical resistivity", "method": {"name": "Harmonic phonons and their coupling to the electrons by linear response in r²SCAN, without spin–orbit coupling, and then the Boltzmann equation, whose result our own script scales to the converged plasma energy", "program": "dft", "known_error": "In our tests it gave 0.35 to 1.6 times the measured resistivities of 37 compounds, and typically 0.85 times."}, "notes": ["The resistivity is the ordered model's. Scattering by disorder is left out, and can far outweigh the phonons', so the disordered alloy's may be many times higher.", "The mesh of phonons stands for a supercell 11 Å wide. The electrons' smearing of 0.4 eV, with which the phonons were calculated, can hide a weak charge-density wave. For the sums over the Fermi surface, the phonons and their coupling were interpolated onto a much denser mesh.", "The resistivity that is given without an axis is the inverse of the conductivity's mean over directions, the mean free path is a mean too, and the plasma energy a root mean square.", "In our tests on 20 superconductors, λ in r²SCAN was typically 1.5 times the value inferred from experiment."], "structure": {"cell": {"a": 5.247, "b": 3.362, "c": 11.474, "beta": 90.28}, "sites": [["Ni", "2e", 0.0026, 0.25, 0.3509], ["Ni", "2e", 0.5063, 0.25, 0.4103], ["Ni", "2e", 0.5079, 0.25, 0.9006], ["Pd", "2e", 0.0063, 0.25, 0.8412], ["Si", "2e", 0.1786, 0.25, 0.5395], ["Si", "2e", 0.2023, 0.25, 0.0392], ["Si", "2e", 0.6615, 0.25, 0.2203], ["Si", "2e", 0.6766, 0.25, 0.6979]], "relaxed_in": "r²SCAN", "starting_structure": "an ordered model of a disordered alloy, made by putting other elements into a structure from the Materials Project or the Crystallography Open Database and relaxing it with the learned potential PET-OMat"}, "values": {"resistivity_300K_microohm_cm": 14, "principal_resistivity_300K_microohm_cm": [12, 14, 16], "directions_of_principal_resistivity": ["at 2° to a", "along b", "at 2° to c"], "resistivity_rise_300K_percent_per_K": 0.38, "resistivity_77K_microohm_cm": 1.9, "resistivity_of_8nm_wire_along_best_of_three_axes_300K_microohm_cm": 19, "current_weighted_mean_free_path_300K_nm": 10, "drude_lifetime_300K_fs": 14, "electronic_thermal_conductivity_by_wiedemann_franz_300K_W_per_m_K": 52, "plasma_energy_eV": 5.0, "principal_plasma_energy_eV": [4.4, 5.2, 5.5], "directions_of_principal_plasma_energy": ["at 2° to c", "along b", "at 1° to a"], "root_mean_square_fermi_speed_1e6_m_per_s": 0.68, "states_of_both_spins_at_fermi_level_per_eV_per_atom": 0.27, "electron_phonon_coupling_lambda": 0.29, "transport_electron_phonon_coupling": 0.33, "phonon_energy_below_which_half_of_the_transport_coupling_lies_meV": 19, "phonon_energy_below_which_half_of_the_resistivity_at_77K_lies_meV": 16}, "ground_state": {"method": "r²SCAN", "program": "dft", "energy_above_hull_meV_per_atom": 32, "magnetic_order": "none"}, "notes_on_the_results": {"notes": ["In μΩ cm, the resistivity is 1207 times the transport coupling, λ_tr, over the square of the plasma energy in eV, times 0.93 for how fully 300 K excites the phonons, and times 0.96 for the rest: the current favours the states that scatter least, and the bands change within kT of the Fermi level. The rise with temperature and the value at 77 K are by Ziman's formula, which at 77 K lay 10 to 80% above the full Boltzmann equation in our tests.", "The wire is a square one along a, the best of three directions at right angles, whose walls scatter every electron diffusely. Wires in other directions may differ: in our two tests on cubic metals, they gave up to 7% more in NiAl, and about twice as much in ReO₃.", "The mean free path isn't scaled to the converged plasma energy, and its convergence with the mesh for the Fermi surface wasn't checked. With an eighth of the points on the mesh for the Fermi surface, the resistivity comes out 8% lower, and changes by up to 13% along single directions, and the wire's differs by 5%. That is usually mostly the coarser mesh's own error, and no error bar. The full mesh's density of states is within 3% of the converged one. The phonons' own mesh wasn't refined. At q = (0, 0, 0.5), q = (0, 0.5, 0.5), q = (0.5, 0, −0.5) and q = (0.5, 0.5, −0.5) in the reciprocal axes of the cell that is given, where a distortion would double the primitive cell, the phonons are merely interpolated, so an instability there could be missed."]}, "run_times": {"this_property": ["r²SCAN single point, 2 runs (16 atoms): 8 s (48 k-points) and 70 s (420 k-points) on 4 vCPUs.", "r²SCAN relaxation (16 atoms, 192 k-points, 5 steps): 16 s on 16 vCPUs (AMD EPYC).", "r²SCAN DFPT electron–phonon coupling with its ground state, Boltzmann resistivity and Eliashberg equations (16 atoms, 216 k-points, 8-point q-mesh, 4,096-point fine k- and q-mesh): 7.6 h on 60 vCPUs (Intel Xeon).", "Together these used 453 vCPU-hours."]}}